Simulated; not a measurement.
{"formula": "TlNpF5", "space_group": "Immm", "property": "band gap", "method": {"name": "HSE06, without phonons or spin–orbit coupling", "program": "dft", "known_error": "We have no test on such magnets, and in our tests on four magnetic dioxides of actinides HSE06 missed the measured gap by 0.3 eV on average."}, "notes": ["Whether the gap is direct is judged in the zone of the magnetic cell, which is twice as large as the crystal's primitive cell and folds its bands.", "Spin–orbit coupling, which is left out, splits a partly filled f shell, and may change this gap markedly.", "The remaining notes are on the crystal's structure and ground state.", "A partly filled 5f shell has several states in r²SCAN, and a calculation can end in one that is up to 0.1 eV per atom above the lowest, with another gap and another ranking of the magnetic orders.", "The ground state's moments on neptunium are the spins alone, without the orbital moments that spin–orbit coupling brings. The real moments on neptunium, and their order, may be quite different, or they may vanish.", "r²SCAN puts the filled 5f levels of neptunium too high and the empty ones too low, so the real gap may be much wider than r²SCAN's, as it was by 1.5 to 2 eV in our tests of three dioxides.", "r²SCAN can choose the wrong magnetic order, or give one to a crystal that really has none."], "caution": "The crystal's structure or ground state is in some doubt; see the notes after the results.", "values": {"band_gap_eV": 4.02, "gap_type": "direct", "least_direct_gap_eV": 4.02, "band_gap_with_spin_orbit_eV": null}, "structure": {"cell": {"a": 4.542, "b": 7.771, "c": 9.639}, "sites": [["Tl", "2a", 0, 0, 0], ["Np", "2c", 0.5, 0.5, 0], ["F", "2d", 0.5, 0, 0.5], ["F", "4h", 0, 0.2762, 0.5], ["F", "4i", 0, 0, 0.2807]], "relaxed_in": "r²SCAN", "starting_structure": "a calculated one from the Alexandria database"}, "ground_state": {"method": "r²SCAN", "program": "dft", "energy_above_hull_meV_per_atom": 102, "band_gap_eV": 1.78, "band_gap_with_spin_orbit_eV": 1.61, "magnetic_order": "antiferromagnetic", "kind_of_order_is_decided_in_this_method": false}, "notes_on_the_results": {"notes": ["HSE06 with spin–orbit coupling isn't set up here for magnets. The change that the coupling makes in r²SCAN would leave a gap of 3.85 eV, but what it does to this partly filled shell there needn't hold in HSE06.", "The remaining notes are on the crystal's structure and ground state.", "The crystal lies 102 meV per atom above another structure of this formula, one built by analogy with a form of TlThF₅, in space group P2_1/c.", "Its orders lie further apart than couplings of spins could put them, mostly by their fillings of the 5f orbitals, so the order is in doubt."]}, "run_times": {"this_property": ["HSE06 single point with band energies, 2 runs (14 atoms, 24 k-points, bands at 4 k-points, spin-polarised): 4.0 to 9.1 min each on 16 vCPUs.", "PBEsol+U single point, 2 runs (14 atoms, 12 k-points, spin-polarised): 7 s each on 4 vCPUs (AMD EPYC).", "PBEsol+U search for the lowest filling of the orbitals (14 atoms, 12 k-points, spin-polarised, light settings): 2.7 min on 4 vCPUs (AMD EPYC).", "Together these used 3.7 vCPU-hours."]}}